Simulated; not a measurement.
{"formula": "CaSnF6", "space_group": "Fm-3m", "property": "point defect", "of": {"defect": "La on Ca's site"}, "method": {"name": "r²SCAN supercell at one k-point, searched from several starting structures in PBEsol, corrected for its size, and set against HSE06's band edges", "program": "VASP 6.6.1, with our DFT code for the band edges and the permittivity, and pydefect 0.10.1 for the correction", "known_error": "Twenty donors' levels were 0.15 eV from measured ones on average, but the seven deeper than 0.1 eV were 0.4 off and the worst 1.4; formation energies were 0.5 eV off for Schottky and Frenkel pairs, nearly all in halides, and a like calculation of neutral oxygen vacancies was 0.8 eV off."}, "notes": ["Charges from +1 to −1 were calculated, in a supercell of 48 atoms whose images lie 10.3 Å apart. There, at one mean-value k-point, away from Γ, VASP relaxed eleven defect structures with PBEsol, and then, with r²SCAN, the best at each charge that the defect held. A relaxation stops, often at its first step in the second functional, once it is predicted to gain under 4 meV more in the first or 8 meV in the second, and that gain is counted. One that runs out of steps may have up to 50 meV left. The size correction (after Kumagai and Oba) uses a static permittivity of 4.4.", "This La has its usual valence at a charge of +1, so at −1 the last electrons may be trapped on the host's atoms beside it. Only the nearest neighbours are listed, so longer bonds may be left out.", "The remaining notes are on the crystal's structure and ground state.", "The gap of a halide in r²SCAN is typically 25 to 35% too narrow, by our tests."], "caution": "Some of these results are doubtful; see the notes after them.", "values": {"stable_charges": null, "transition_levels": null, "formation_energy_with_fermi_level_at_valence_band_top_eV": null, "formation_energy_with_fermi_level_in_mid_gap_eV": null}, "structure": {"cell": {"a": 8.427}, "sites": [["Ca", "4a", 0, 0, 0], ["Sn", "4b", 0.5, 0.5, 0.5], ["F", "24e", 0.2664, 0, 0]], "relaxed_in": "r²SCAN", "starting_structure": "a calculated one from the Materials Project"}, "ground_state": {"method": "r²SCAN", "program": "our DFT code", "energy_above_hull_meV_per_atom": 0, "magnetic_order": "none"}, "notes_on_the_results": {"notes": ["The band edges are HSE06's, by our DFT code, 8.1 eV apart. Aligned by the mean electrostatic potential, HSE06's valence-band top lies 1.12 eV below r²SCAN's, and its conduction-band bottom 0.28 eV above r²SCAN's, whose gap is 6.69 eV with the supercell's settings. These values leave out spin–orbit coupling, which hardly changes the ground state's gap. Unless it is said below, a deep level stays put while those edges move, so its depth changes by that edge's shift.", "The defect's levels aren't settled, since at a charge of 0 the whole cell rearranged. Started from the same rearrangement, the perfect supercell gains nothing that matters in PBEsol, so the rearrangement is the defect's own, and reaches too far for this cell.", "The study goes on without counting those runs of the defect, so none of the numbers below is settled. That leaves no calculated state at a charge of 0, though one there may be stable. It may lie far lower, so any formation energy below may be far too high, and any charge beyond those that were calculated is a guess. As the Fermi level rises through the gap, the defect's charge goes from +1 to −1. (+1/−1) isn't settled: at a charge of 0, a state that holds its electron may be missing. Whatever that state's energy, the charges +1 and −1 cross 6.66 eV above the valence-band top and 1.43 eV below the conduction-band bottom, so the donor level is at least that deep. The charge of −1 may not be stable at all, since the state at a charge of 0 may lie lower.", "At a charge of +1, it has 6 F at 2.32 Å, where Ca had 6 F at 2.25 Å. At a charge of −1, it has 6 F at 2.13 to 2.51 Å, where Ca had 6 F at 2.25 Å, and lies 0.5 Å off the site, and one F atom has moved 2.3 Å off its site.", "Formation energy, not settled: −0.51 eV with the Fermi level in mid-gap (−4.56 eV at the valence-band top and 0.67 eV at the conduction-band bottom), under the conditions of growth that favour the defect most, with chemical potentials, counted from the elements at 0 K, of −8.61 eV for La and −6.64 eV for Ca, in equilibrium with solid LaF₃ from the Materials Project, solid Sn₃F₈ from the Materials Project and solid LaSnF₇ from the Materials Project. Where the energy is below zero, the defect would form until it had moved the Fermi level.", "At a charge of 0 and −1 at least one starting structure didn't settle, or rearranged the whole cell, and is left out. Where La has a partly filled d or f shell, its levels are less sure, since r²SCAN misplaces such a shell. Not every starting structure settled in the search for a distortion that traps an electron at a charge of +1, so a lower state at a charge of 0 may have been missed.", "These further numbers aren't settled. A state at a charge of 0 isn't counted, since the whole cell rearranged. If it is counted, then by r²SCAN's own states, at +1, 0 and −1, the metastable (+1/0) lies 0.86 eV below the conduction-band bottom, and the uncounted state at a charge of 0 misses being stable by 0.58 eV.", "Another form of this crystal is 2 meV per atom lower, so this one may be unstable to a distortion that this supercell can't hold."]}, "run_times": {"this_property": ["Our DFT code, HSE06 single point (8 atoms, 4×4×4 k-mesh): 12 s on 16 vCPUs (AMD EPYC).", "Our DFT code, r²SCAN single point with band energies (8 atoms, 5×5×5 k-mesh, bands at 4 k-points): 5 s on 4 vCPUs (AMD EPYC).", "Our DFT code, r²SCAN DFPT Γ-point phonons, permittivity and Born charges with their ground state (8 atoms, 4×4×4 k-mesh, further k-points of its own for the field's response): 27 s on 4 vCPUs (AMD EPYC).", "pydefect, finite-size charge corrections, 13 runs: 1 to 2 s each on 4 vCPUs (AMD EPYC), summing to 25 s.", "Its runs, timed or not, include those on the perfect crystal, and any on an element, but not those behind its hull of competing phases."]}}